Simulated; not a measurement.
{"what": "Modifying a surface, as before an etch: N replaced by 2 O, on bare VN(100)", "coverage": "1 exchange in the cell, which is 1.5 per nm², or 1/8 for each (1×1) cell of the unreconstructed face", "series": "The coverage changes, through 1, 2, 4, 6 and 8 in the cell.", "method": "Plane-wave PAW DFT in our DFT code, with a smooth cutoff centred on 570 eV, a shifted 4×4 mesh, a dipole correction, and Gaussian smearing of 0.2 eV, extrapolated to zero. Slabs and gases were relaxed in r²SCAN+rVV10. RPBE and rev-vdW-DF2 are single points on the r²SCAN+rVV10 structures and lattice, and of those only rev-vdW-DF2 has dispersion. The cell keeps the untreated lattice, so a modified layer can be strained. Energies have no zero-point, thermal or spin–orbit terms, and none is a barrier. Each slab's energy had a search for lower electronic states, spin-polarised ones included. Each gas is the lowest of a few shapes, in each functional's own lowest spin, which needn't be the measured ground state.", "starting_surface": "V₃₂N₃₂, over 67.0 Å². The slab was cut from the bulk crystal, with 4 atomic layers. The lowest 2 are held at the bulk's places.", "search": "Basin hopping with short anneals, on the learned potentials PET-MAD-XS and PET-MAD-S (1.6), which have no spin, tried 2,530 structures, with the added atoms on the surface, in its bonds and beneath it. The lowest structures on like materials were also tried here, first on a learned potential. The surface's own atoms could move, but none was added or lost beyond the exchange, which fixes only the net composition. A structure didn't count if a molecule had come off, if two like added atoms had bonded, if one lay among the held atoms, or if it stood over 6 Å above the starting top. DFT calculated 6 of them and relaxed 4, with PET-MAD-S choosing the optimiser's steps. The lowest in this cell needn't be the real surface's form, nor one that it can reach.", "known_errors": "This surface's values haven't been checked against measurements. On elemental metals, r²SCAN+rVV10 overbound 14 measured adatoms by a mean 12% of their bonds (0.41 eV), and RPBE erred by 5%. Against nine measured enthalpies of reactions among main-group gases, the bare electronic energies were off by a mean 2% (0.16 eV) in r²SCAN+rVV10, 8% in RPBE, 5% in rev-vdW-DF2 and 2% in HSE06. Against four of tungsten's fluorides, which also lack spin–orbit coupling, r²SCAN+rVV10 overbound by a mean 7% (0.9 eV). Removal energies haven't been checked against measurements, and aren't etch rates. They can jump by several eV between coverages, with how well the hole heals. Of about 1,600 whose remaining atoms another calculation also reached, a fifth were over 10% lower with the rest in its lowest known form. RPBE's removal energies can be far below the others'. In one test each on Si, TiN and HfO₂, relaxing the slabs in RPBE at its own volume raised them by 1, 5 and 19% (up to 0.65 eV), which closed under a fifth of that difference. A second search, twice as hard and from another seed, ended over 0.05 eV a cell above or below the first in 3 of 78 plain overlayers, and in 33 of 76 rebuilt layers. Those 33 differed by a median 3% of the mean reaction energy (0.04 eV), and four by over 10%. On the same structures and one k-point, VASP differed from our DFT code by a mean 0.7% in both 173 reaction energies (0.01 eV) and 100 removal energies (0.03 eV). Lower structures can still have been missed. A rebuilt layer's shift of levels depends on the structure that its search ended in, which all the methods share. In 76 such layers a second search moved it by a mean 22% (0.24 eV) in r²SCAN+rVV10, and by up to 2 eV, with a change of sign. It moved 78 plain overlayers' shifts by a mean 4%, and seven of those by 0.05 to 0.5 eV. ", "doubts": ["Some of these results are doubtful; see the notes after them."], "lowest_structure_in_r²SCAN+rVV10": "Back bonds broken in the cell, besides those of the atoms that were exchanged: 1. Added atoms that lie beneath a neighbour: 0.", "reaction_energies_eV (negative is downhill)": [{"reaction": "N(surface) + 2 H₂O(g) → 2 O(surface) + NH₃(g) + 1/2 H₂(g)", "mean_from_the_starting_surface": {"r²SCAN+rVV10": -1.49, "RPBE": -0.88, "rev-vdW-DF2": -0.99}, "methods_on_its_sign": "they agree"}, {"reaction": "N(surface) + O₂(g) → 2 O(surface) + 1/2 N₂(g)", "mean_from_the_starting_surface": {"r²SCAN+rVV10": -5.46, "RPBE": -4.79, "rev-vdW-DF2": -5.0}, "methods_on_its_sign": "they agree"}], "taking_off_an_atom": {"about": "The energy to take one atom of the surface into the gas, alone or with ligands from within 5 Å. PET-MAD-S ranked up to 12 unlike atoms that have enough within that reach, mostly with only their own and the nearest others, and DFT relaxed what the easiest of those left behind. That had no further search, so each value is an upper bound on its reaction's energy in this cell. A lone atom was taken from a modified site. Bonds and moves are net changes, since a like atom can drop into the hole. Only these products were tried.", "from_this_surface": [{"leaves_as": "VO(g)", "its_unpaired_electrons_in_r²SCAN+rVV10": 3, "energy_eV": {"r²SCAN+rVV10": 6.47, "RPBE": 4.94, "rev-vdW-DF2": 6.04}, "methods_on_the_sign": "they agree", "bonds_cut": {"V–N": 3, "V–O": 1}, "its_ligands": "It had 1 of its 1 ligand already.", "atoms_tried": 6, "largest_move_of_the_rest_Å": 0.18, "doubts": ["Some of these results are doubtful; see the notes after them."], "notes_on_the_results": {"doubts": ["It's magnetic in r²SCAN+rVV10 (33.9 μB over all atoms) but hardly or not at all in rev-vdW-DF2, so that may be r²SCAN's known excess of magnetism.", "In r²SCAN+rVV10 the program warned of: unconfirmed state.", "In RPBE the program warned of: unconfirmed state.", "In rev-vdW-DF2 the program warned of: unconfirmed state."]}}, {"leaves_as": "VO₂(g)", "its_unpaired_electrons_in_r²SCAN+rVV10": 1, "energy_eV": {"r²SCAN+rVV10": 7.83, "RPBE": 5.28, "rev-vdW-DF2": 6.87}, "methods_on_the_sign": "they agree", "bonds_cut": {"V–N": 5, "V–O": 6}, "net_bonds_gained_by_the_rest": {"V–N": 1}, "its_ligands": "It had none of its 2 ligands, and took 2 from other atoms.", "atoms_tried": 5, "largest_move_of_the_rest_Å": 0.7, "doubts": ["Some of these results are doubtful; see the notes after them."], "notes_on_the_results": {"doubts": ["It's magnetic in r²SCAN+rVV10 (33.2 μB over all atoms) but hardly or not at all in rev-vdW-DF2, so that may be r²SCAN's known excess of magnetism.", "In r²SCAN+rVV10 the program warned of: unconfirmed state.", "In RPBE the program warned of: unconfirmed state.", "In rev-vdW-DF2 the program warned of: unconfirmed state."]}}, {"leaves_as": "NO(g)", "its_unpaired_electrons_in_r²SCAN+rVV10": 1, "energy_eV": {"r²SCAN+rVV10": 6.57, "RPBE": 5.09, "rev-vdW-DF2": 5.88}, "methods_on_the_sign": "they agree", "bonds_cut": {"V–N": 5, "V–O": 1}, "net_bonds_gained_by_the_rest": {"V–N": 1}, "its_ligands": "It had none of its 1 ligand, and took 1 from other atoms.", "atoms_tried": 5, "largest_move_of_the_rest_Å": 0.68, "doubts": ["Some of these results are doubtful; see the notes after them."], "notes_on_the_results": {"doubts": ["It's magnetic in r²SCAN+rVV10 (36.5 μB over all atoms) but hardly or not at all in rev-vdW-DF2, so that may be r²SCAN's known excess of magnetism.", "In r²SCAN+rVV10 the program warned of: unconfirmed state.", "In RPBE the program warned of: unconfirmed state.", "In rev-vdW-DF2 the program warned of: unconfirmed state."]}}], "from_the_starting_surface": [{"leaves_as": "V(g)", "its_unpaired_electrons_in_r²SCAN+rVV10": 5, "energy_eV": {"r²SCAN+rVV10": 7.63, "RPBE": 6.79, "rev-vdW-DF2": 8.02}, "methods_on_the_sign": "they agree", "bonds_cut": {"V–N": 5}, "atoms_tried": 1, "largest_move_of_the_rest_Å": 0.19, "doubts": ["Some of these results are doubtful; see the notes after them."], "with_the_rest_in_its_lowest_known_form": {"about": "Another calculation reached a lower structure of the remaining atoms, by taking VBr₄ off the surface with added Br (4 in the cell). Getting there from this one may take several hops, which weren't calculated, or only another order of the spins.", "energy_eV": {"r²SCAN+rVV10": 7.47, "RPBE": 6.84, "rev-vdW-DF2": 8.05}, "doubts": ["Some of these results are doubtful; see the notes after them."], "notes_on_the_results": {"doubts": ["It's magnetic in r²SCAN+rVV10 (34.9 μB over all atoms) but hardly or not at all in rev-vdW-DF2, so that may be r²SCAN's known excess of magnetism.", "In r²SCAN+rVV10 the program warned of: unconfirmed state.", "In RPBE the program warned of: unconfirmed state.", "In rev-vdW-DF2 the program warned of: unconfirmed state."]}}, "notes_on_the_results": {"doubts": ["It's magnetic in r²SCAN+rVV10 (34.2 μB over all atoms) but hardly or not at all in rev-vdW-DF2, so that may be r²SCAN's known excess of magnetism.", "In r²SCAN+rVV10 the program warned of: unconfirmed state.", "In RPBE the program warned of: unconfirmed state.", "In rev-vdW-DF2 the program warned of: unconfirmed state."]}}]}, "the_modified_layer": {"about": "All in r²SCAN+rVV10, as means over each group. For the surface's own atoms, two numbers are the values before and after the modification. Bonds are judged by distance. A back bond joins two of the starting surface's atoms, other than H and terminal groups, and counts as broken once it's 25% longer or another atom has gone into it. ICOHP (more negative for a stronger covalent bond, and not a bond energy) and the bond order ICOBI come from our DFT code's own, still provisional projection, and compare only between bonds of the same elements. Bader's charges are left out where their basins are in doubt. Löwdin's depend on the projection, and show only trends.", "added_atoms": [{"atoms": "1 O, bonded to 1 V", "height_over_those_Å": 1.57, "Bader_charge_e": -0.78, "Löwdin_charge_e": -0.43, "O–V": {"length_Å": 1.577, "ICOHP_eV": -11.06, "ICOBI": 2.09}}, {"atoms": "1 O, bonded to 5 V", "height_over_those_Å": 0.35, "Bader_charge_e": -1.35, "Löwdin_charge_e": -0.88, "O–V": {"length_Å": 2.163, "range_Å": [2.09, 2.2], "ICOHP_eV": -2.27, "ICOBI": 0.31}}], "lowest_and_highest_added_atom_over_the_starting_top_Å": [-0.12, 2.02], "mean_distance_to_the_nearest_like_added_atom_Å": {"O": 2.95}, "the_surface's_atoms": [{"atoms": "4 V, bonded to 1 O of the added atoms", "rise_Å": -0.01, "Bader_charge_e": [1.68, 1.69], "change_of_Löwdin_charge_e": 0.03, "size_of_the_Hirshfeld_moment_μB": [1.04, 1.18], "back_bonds_an_atom": {"before": 5.2, "kept": 4.2, "lost_in_the_exchange": 1.0}, "kept_back_bonds": {"to": "N", "length_Å": [2.04, 2.017], "ICOHP_eV": [-3.4, -3.61], "ICOBI": [0.525, 0.558]}}, {"atoms": "1 V, bonded to 2 O of the added atoms", "rise_Å": 0.65, "Bader_charge_e": [1.71, 2.0], "change_of_Löwdin_charge_e": 0.18, "size_of_the_Hirshfeld_moment_μB": [0.84, 0.4], "back_bonds_an_atom": {"before": 5.0, "kept": 3.0, "broken": 1.0, "lost_in_the_exchange": 1.0}, "kept_back_bonds": {"to": "N", "length_Å": [2.055, 2.028], "ICOHP_eV": [-3.44, -3.52], "ICOBI": [0.55, 0.565]}}], "broken_back_bonds_in_the_cell": 1, "the_cell's_net_and_summed_absolute_moments_μB": {"before": [5.45, 36.8], "after": [5.46, 36.8], "note": "19.3 of that last sum lies on the held atoms at the slab's back, and not in the modified layer."}}, "levels_eV": {"work_function_before_and_after": {"r²SCAN+rVV10": [3.64, 4.31], "RPBE": [3.5, 4.13], "rev-vdW-DF2": [4.04, 4.63]}, "its_change": {"r²SCAN+rVV10": 0.67, "RPBE": 0.63, "rev-vdW-DF2": 0.59}}, "other_structures": {"others_that_r²SCAN+rVV10_relaxed_to_within_0.01_to_0.2_eV_a_cell": 1, "some_with_other_sites_or_bonds (which needn't be the next lowest)": [{"r²SCAN+rVV10_energy_above_this_one_eV_a_cell": 0.39, "added_atoms": "1 O bonded to 1 V; 1 O bonded to 5 V. Broken bonds of the surface's own: 0."}]}, "structure": {"about": "Relaxed in r²SCAN+rVV10, in Cartesian Å, and without its 32 deepest atoms.", "cell": [[8.183, 0.0, 0.0], [0.0, 8.183, 0.0], [0.0, 0.0, 26.0]], "added": ["O 4.06 8.15 10.37", "O 4.10 2.00 8.23"], "others": ["V 4.06 8.06 8.79", "N 6.12 4.07 8.36", "N 2.05 4.08 8.36", "N 8.18 2.03 8.36", "N 0.00 6.14 8.35", "N 4.07 6.16 8.31", "N 6.08 0.03 8.30", "N 2.08 8.17 8.28", "V 4.08 4.19 8.18", "V 6.14 6.14 8.17", "V 1.93 2.04 8.17", "V 8.17 8.15 8.16", "V 8.17 4.11 8.15", "V 6.26 2.03 8.10", "V 2.05 6.16 8.09", "V 6.08 8.17 6.22", "V 2.10 0.02 6.21", "N 6.14 2.05 6.21", "V 2.05 4.06 6.20", "V 0.02 2.04 6.20", "N 2.04 6.14 6.20", "N 4.09 4.09 6.20", "V 4.10 6.18 6.20", "V 6.12 4.11 6.20", "N 8.18 8.18 6.20", "V 8.16 6.13 6.19", "N 8.18 4.09 6.19", "N 2.04 2.04 6.18", "N 6.13 6.14 6.18", "N 4.09 8.18 6.17", "V 4.08 1.99 6.14"]}, "notes_on_the_results": {"doubts": ["It's magnetic in r²SCAN+rVV10 (36.8 μB over all atoms) but hardly or not at all in rev-vdW-DF2, so that may be r²SCAN's known excess of magnetism.", "In r²SCAN+rVV10 the program warned of: unconfirmed state.", "In RPBE the program warned of: unconfirmed state.", "In rev-vdW-DF2 the program warned of: unconfirmed state.", "Of the starting surface: It's magnetic in r²SCAN+rVV10 (36.8 μB over all atoms) but hardly or not at all in rev-vdW-DF2, so that may be r²SCAN's known excess of magnetism.", "Of the starting surface: In r²SCAN+rVV10 the program warned of: unconfirmed state.", "Of the starting surface: In RPBE the program warned of: unconfirmed state.", "Of the starting surface: In rev-vdW-DF2 the program warned of: unconfirmed state."]}, "run_times": ["r²SCAN+rVV10 relaxation of the starting surface in our DFT code, with other functionals' single points (64 atoms): 5,488 s on 16 vCPUs (AMD EPYC).", "r²SCAN+rVV10 relaxations of a gas in our DFT code, with other functionals' single points, 9 runs (1 to 4 atoms): 29 to 3,866 s each on 8 vCPUs (AMD EPYC, AMD EPYC 9755).", "relaxations with the treatment undone, on the learned potential PET-MAD-S (1.6): 60 s on 32 vCPUs (Intel Xeon 6975P-C).", "r²SCAN+rVV10 relaxations of the surfaces that products leave behind, in our DFT code, with other functionals' single points, 2 runs (63 atoms): 2,286 to 11,599 s each on 32 vCPUs (AMD EPYC, Intel Xeon 6975P-C).", "basin hopping on the learned potentials PET-MAD-XS and PET-MAD-S (1.6), 2 runs (65 atoms): 811 to 867 s each on 16 vCPUs (AMD EPYC).", "r²SCAN+rVV10 relaxations of a coverage's candidates in our DFT code, with other functionals' single points (65 atoms): 5,457 s on 32 vCPUs (AMD EPYC).", "relaxations with a learned potential, and not DFT (65 atoms): 1 s on one shared H100.", "a look for atoms to remove, on the learned potential PET-MAD-S (1.6): 36 s on 32 vCPUs (AMD EPYC 9755)."]}